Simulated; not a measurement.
{"formula": "Sc5Ge3", "space_group": "P6_3/mcm", "property": "relaxed structure and ground state", "method": {"name": "AM05", "program": "VASP 6.6.1", "in_general": "The crystal is relaxed with density functional theory in VASP, a plane-wave PAW code, using AM05, a GGA functional, with spin. DFT starts from a learned potential's guess (PET-MAD or PET-OMat) where that lies near the starting structure, and from the starting structure too where the guess goes far. A few collinear magnetic orders are tried wherever a moment survives, and the relaxation keeps the starting symmetry unless such an order lowers it. All this is at 0 K, for perfectly ordered crystals, without zero-point energy, spin–orbit coupling, a Hubbard U or long-range dispersion forces. VASP gives the energies, forces and stresses, and our own optimiser moves the atoms and the cell, with the stress corrected for the finite cutoff."}, "values": {"volume_Å3_per_atom": 19.56, "density_g_per_cm3": 4.7, "formation_energy_eV_per_atom": -0.887, "band_gap_eV": 0.0, "magnetic_order": "none"}, "structure": {"cell": {"a": 7.882, "c": 5.816}, "sites": [["Sc", "4d", "1/3", "2/3", 0], ["Sc", "6g", 0.2408, 0, 0.25], ["Ge", "6g", 0.6056, 0, 0.25]], "relaxed_in": "AM05", "starting_structure": "a calculated one from the Materials Project", "before_relaxation": {"space_group": "P6_3/mcm", "cell": {"a": 7.943, "c": 5.912}, "sites": [["Sc", "4d", "1/3", "2/3", 0], ["Sc", "6g", 0.2408, 0, 0.25], ["Ge", "6g", 0.6067, 0, 0.25]]}}, "notes_on_the_results": {"notes": ["Relaxed Sc₅Ge₃: space group P6_3/mcm, 16 atoms in the primitive cell, 19.56 Å³ per atom, 4.70 g/cm³", "Neighbours: Sc1 has 6 Ge at 2.83 Å and 8 Sc (2 at 2.91 and 6 at 3.39 Å). Sc2 has 5 Ge (2 at 2.71, 1 at 2.88 and 2 at 3.15 Å) and 10 Sc (2 at 3.29, 4 at 3.39 and 4 at 3.47 Å). Ge has 9 Sc at 2.71 to 3.15 Å. The shortest Ge–Ge distance is 3.35 Å.", "Formation energy: −0.887 eV per atom, from hcp Sc (space group P6_3/mmc) and Ge (space group Fd-3m).", "Magnetism: no moments. No lower state came from starting with parallel spins.", "Band gap (AM05): none, so it is a metal. The density of states at the Fermi level, averaged over about 0.1 eV, is 0.58 per eV per atom."]}, "run_times": {"this_calculation": ["VASP, AM05 single point, 4 runs (16 atoms): from 66 s (96 k-points, light settings) to 2.5 min (175 k-points) on 32 vCPUs, summing to 6.3 min.", "The learned potential PET-OMat, finite-difference Hessian to precondition DFT's relaxation (16 atoms): 10 s on 4 vCPUs (AMD EPYC).", "VASP, AM05 relaxation (16 atoms, 80 k-points, 3 steps): 2.7 min on 32 vCPUs (AMD EPYC).", "VASP, AM05 single point with band energies (16 atoms, 175 k-points, bands at 64 k-points): 6.2 min on 32 vCPUs (AMD EPYC).", "Together these used 8.1 vCPU-hours."]}}